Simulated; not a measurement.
{"formula": "Ag3NiCl6", "space_group": "R-3", "property": "magnetic ground state among collinear orders", "method": {"name": "r²SCAN+U (U = 2.4 eV on Ni)", "program": "dft", "known_error": "On oxides and halides with a U in our tests, it told rightly whether a magnet has a net moment or is an antiferromagnet in 158 of 184, missed measured ordered moments by 0.3 μB on average, and gave an order to 10 of 11 that really have none. Its competing phases and elements may have used any of our builds. Put on one zero, their energies agreed within 0.13 meV per atom in nine of ten, but about one magnetic run in fifty ended in another state."}, "notes": ["The moments are spins alone, and a site's is that within a sphere whose radius is about 0.4 of its atom's shortest bond.", "A label such as Ni1 counts that element's sites, in the structure's order.", "The polarisation is averaged over about 0.1 eV."], "caution": "Some of these results are doubtful; see the notes after them.", "values": {"magnetic_order": "ferromagnetic", "kind_of_order_is_decided_in_this_method": false, "net_moment_μB_per_formula_unit": 1.0, "magnetisation_T": 0.052, "site_moments_μB": {"Ag": -0.14, "Ni1": 1.63, "Ni2": 1.66, "Cl1": -0.03, "Cl2": -0.04}, "spin_polarisation_at_fermi_level_percent": 90, "whole_band_gap_of_the_insulating_spin_eV": 2.39, "list_of_orders": [{"order": "parallel spins", "energy_meV_per_magnetic_atom": 0}, {"order": "spins opposed in all of the Ni1–Ni2 pairs at 6.27 Å and all at 6.73 Å", "energy_meV_per_magnetic_atom": 1.6}, {"order": "spins opposed in none of the Ni1–Ni2 pairs at 6.27 Å and 2/3 at 6.73 Å", "energy_meV_per_magnetic_atom": 28}, {"order": "spins opposed in half of the Ni1–Ni2 pairs at 6.27 Å and half at 6.73 Å", "energy_meV_per_magnetic_atom": 29}]}, "structure": {"cell": {"a": 11.083, "c": 12.538}, "sites": [["Ag", "18f", 0.0458, 0.2811, 0.1981], ["Ni", "3a", 0, 0, 0], ["Ni", "3b", 0, 0, 0.5], ["Cl", "18f", 0.0025, 0.1839, 0.3929], ["Cl", "18f", 0.0126, 0.1803, 0.885]], "relaxed_in": "r²SCAN+U (U = 2.4 eV on Ni)", "starting_structure": "a calculated one from the Alexandria database"}, "ground_state": {"method": "r²SCAN+U", "program": "dft", "energy_above_hull_meV_per_atom": 57}, "notes_on_the_results": {"notes": ["By their coarse meshes of k-points, the list's energies can be several meV off.", "The magnetic order is undecided, since the lowest states are too close to rank with confidence. The values are for one of them.", "This is the lowest state found from 16 collinear starts. The list's distances and energies, per Ni, are from rougher runs with fewer k-points, on the structure relaxed from parallel spins. With the full k-points, and relaxed only where that promised a gain, the best other state lies 1.7 meV per Ni higher. The list leaves out further states, from +30 up.", "The electrons with a U may settle in several states, and this is the lowest that a search found in this cell.", "It is a half-metal, with its gap in the minority spin. The polarisation's average reaches an edge of that gap, so the polarisation isn't a half-metal's 100% in the other spin, and the crystal may only be near one.", "The crystal comes out as a metal with its U, which suits insulators: a U favours moments, and an order of charges or orbitals that would open a gap can be missed."]}}